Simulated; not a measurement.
{"formula": "Ba2AuGaP", "space_group": "P2_1/m", "property": "optical response and colour of a metal", "method": {"name": "r²SCAN+rVV10", "program": "dft", "known_error": "In our tests on 21 metals, its reflectance near 633 nm missed the measured one by 4 percentage points in the median, but by 19 to 28 in copper, TiN and AuAl₂, and in an earlier test by 38 in VN."}, "notes": ["The spectrum is that of independent particles, without local fields or spin–orbit coupling. The free electrons' damping isn't calculated, but taken as 0.1 eV. The transitions between bands are smeared by 0.1 eV, and their lifetimes, which would smooth peaks and dips, are left out.", "A reflectance is a flat surface's at normal incidence, and the colour is that of its mirror reflection in daylight. They and ε are means over polarisations. The film is free-standing and has that mean ε, and the sunlight is AM1.5G. The sphere is far smaller than the wavelength, and a value for a range is a mean over photon energy. The dip is the lowest clear local minimum from 390 to 750 nm, and its place is only rough.", "r²SCAN+rVV10 puts the filled d bands of Au too high, so any transitions from them begin too low, in a true metal by some tenths of an eV.", "The lowest plasmon is taken as the first energy at which ε₁ rises through zero with an ε₂ under 2, or under 5 if that zero is sharp. The strongest peak of energy loss can lie far higher. Over 8 eV ε₁ often grazes zero, so the plasmon can be many eV wide, and another zero could have counted. Its energy hasn't been tested against measurement."], "values": {"unscreened_plasma_energy_of_free_electrons_eV": 2.27, "least_unscreened_plasma_energy_over_polarisations_eV": 1.47, "polarisation_of_plasmon_and_onset": "in the direction in which the crystal conducts best", "lowest_plasmon_eV": 10.21, "interband_onset_eV": null, "reflectance_percent": {"450 nm": 40, "550 nm": 32, "633 nm": 29, "650 nm": 31}, "permittivity_at_633_nm": {"ε1": 5.3, "ε2": 6.3}, "dip_in_reflectance": {"wavelength_nm": 610, "reflectance_percent": 28}, "interband_ε2": {"0.5 eV": 19, "0.75 eV": 21, "1 eV": 12, "1.25 eV": 7.7, "1.5 eV": 7.1, "2 eV": 6.1, "3 eV": 9.7, "5 eV": 5.9}, "colour_CIELAB": {"L*": 63, "a*": -1, "b*": -9, "C*": 9}, "sunlight_absorbed_by_an_opaque_piece_percent": 60, "daylight_through_a_10_nm_film_percent": 46, "width_of_hyperbolic_range_eV": 0.48, "absorption_of_a_small_sphere_in_water_um2_per_um3": {"400 to 700 nm": 15, "700 to 1350 nm": 8.6}, "mean_interband_ε2_from_800_to_2500_nm": 13}, "structure": {"cell": {"a": 7.716, "b": 4.803, "c": 8.1, "beta": 94.19}, "sites": [["Ba", "2e", 0.1883, 0.25, 0.4995], ["Ba", "2e", 0.2417, 0.25, 0.9874], ["Au", "2e", 0.5532, 0.25, 0.3092], ["Ga", "2e", 0.5676, 0.25, 0.692], ["P", "2e", 0.8739, 0.25, 0.7647]], "relaxed_in": "r²SCAN+rVV10", "starting_structure": "a calculated one from the Alexandria database"}, "ground_state": {"method": "r²SCAN+rVV10", "program": "dft", "energy_above_hull_meV_per_atom": 57, "magnetic_order": "none"}, "notes_on_the_results": {"notes": ["The free electrons' plasma energy is 2.27 eV (3.1 along b, 1.8 at 20° from a and 1.5 at 15° from c). The plasmon is given for light polarised in the direction in which the crystal conducts best. That polarisation's ε₁ first rises through zero at 1.81 eV, but with an ε₂ of 4.4 that is too damped to count as a plasmon. With such a loss a zero counts only if its width is under a fifth of its energy, and this one's width is 0.58 eV. The lowest zero that is sharp, or has little loss, is the plasmon at 10.21 eV.", "Up to 8 eV, the mean ε₂ of the transitions between bands has local peaks of 11 at 2.8 eV and 6.3 at 5.5 eV. For light polarised in the direction in which the crystal conducts best, the ε₂ of the transitions between bands is already over 1 at 0.3 eV, the lowest energy that is looked at, so no onset is given. A clear window, in which it stays under 1 just above the plasmon, is looked for only where the plasmon lies under 5 eV.", "At 633 nm, by axis, ε is 2.3 + 4.4i along b, 2.8 + 7.8i at 4° from c and 11 + 6.7i nearly perpendicular to the bc plane. Depending on the polarisation, the reflectance runs from 22 to 33%, a contrast of 12 points by the unrounded values.", "Between 0.5 and 5 eV, a small sphere of it in water absorbs with its most prominent peak at 4.56 eV, where its cross-section for each volume is 64 μm² per μm³ and ε is −0.78 + 5.3i for the polarisation that absorbs most. The sphere's plasmon needs ε₁ near −3.5 and a small ε₂.", "From 0.99 eV to 1.47 eV the crystal is hyperbolic: ε₁ is negative for one polarisation and positive for another, and in both larger in size than ε₂. The loss matters least at 1.18 eV, where ε is −14 + 11i along b and 10 + 7.9i at 3° from c. Its lower end is set by the negative ε₁, and just beyond it ε is −24 + 24i along b. Its upper end is set by the negative ε₁, and just beyond it ε is −6.1 + 6.2i along b."]}, "run_times": {"this_property": ["r²SCAN+rVV10 single point with independent-particle optics (10 atoms, 192 k-points, 96-point k-mesh for the optics, 159 bands, k·p interpolation between the k-points): 37 s on 16 vCPUs (AMD EPYC)."]}}